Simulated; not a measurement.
{"formula": "K2PuCl5", "space_group": "Pnma", "property": "Bader charges", "method": {"name": "r²SCAN+U (U = 1 eV on Pu), with Bader's analysis of the density", "program": "our DFT code", "known_error": "In our tests on over 100 crystals, our DFT code's and VASP's mean charges of an element differed by 0.01 e in the median, and by about 0.3 e at most, in perchlorates, where our DFT code's match a calculation with all the electrons."}, "notes": ["A Bader charge is not an oxidation state: in a salt it's usually smaller, and in an alloy it also counts how the atoms share the space.", "Our own script averages the atoms' charges, and gives any maximum of the density on a bond between two like atoms of a non-metal or metalloid to those atoms.", "The values leave out spin–orbit coupling.", "The remaining notes are on the crystal's structure and ground state.", "With spin–orbit coupling a gap in r²SCAN+U is usually too narrow, so it needn't be nearer the real one than the gap without.", "r²SCAN+U can choose the wrong magnetic order, or give one to a crystal that really has none."], "caution": "The crystal's structure or ground state is in some doubt; see the notes after the results.", "values": {"mean_charges_e": {"K": 0.87, "Pu": 2.08, "Cl": -0.76}, "mean_basin_volumes_Å3": {"K": 20.9, "Pu": 20.1, "Cl": 32.2}}, "structure": {"cell": {"a": 12.727, "b": 8.798, "c": 7.958}, "sites": [["K", "8d", 0.1705, 0.0049, 0.0523], ["Pu", "4c", 0.0035, 0.25, 0.5698], ["Cl", "4c", 0.0078, 0.25, 0.9233], ["Cl", "4c", 0.1814, 0.25, 0.3731], ["Cl", "4c", 0.2947, 0.25, 0.8368], ["Cl", "8d", 0.0785, 0.5404, 0.6668]], "relaxed_in": "r²SCAN+U (U = 1 eV on Pu)", "starting_structure": "a measured one from the Crystallography Open Database"}, "ground_state": {"method": "r²SCAN+U", "program": "our DFT code", "energy_above_hull_meV_per_atom": 0, "magnetic_order": "ferromagnetic", "kind_of_order_is_decided_in_this_method": false}, "notes_on_the_results": {"notes": ["The remaining notes are on the crystal's structure and ground state.", "The ground state's moments on plutonium are the spins alone, without the orbital moments that spin–orbit coupling brings. The real moments on plutonium, and their order, may be quite different, or they may vanish.", "The magnetic order is undecided, since the lowest states are too close to rank with confidence.", "The ground state's band edges weren't searched for again with spin–orbit coupling, so its gap with that may be too wide."]}, "run_times": {"this_property": ["Our DFT code, r²SCAN+U single point with Bader charges (32 atoms, 64 k-points, spin-polarised): 2.5 min on 16 vCPUs (AMD EPYC)."]}}